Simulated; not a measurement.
{"series": "Loss of Cl from WClₙ(OiPr)₆₋ₙ as a radical, in the gas", "what_changes": "the number of Cl ligands, n", "about": "These values are gathered from the members' own records, and the series may have further members that aren't given here. A pair of members is compared in the methods that have both. The methods disagree on it if two put it in opposite orders, each by more than any stated margin, and it's otherwise too close to tell if one is within that margin. Signs are counted likewise. A percentage is null where the mean size is within the margin. Agreement between methods doesn't show that they're right.", "quantities": [{"quantity": "the reaction's enthalpy at 298 K, in kJ/mol", "methods_and_checks": ["Single points, in Gaussian bases, on PBE0-D3(BJ) structures, with shared vibrational and spin–orbit terms. CCSD(T) is in a triple-zeta basis, with MP2's correction to quadruple zeta. A member may never have been made. The check that follows covers only the members that are marked as within it. On 30 measured transition metals' bond enthalpies (nearly all to F, Cl or methyl, and none of them to Zr or Hf), ωB97M-V is off by a mean of 18 kJ/mol (4.8%), and passes the marks that were set beforehand."], "members": [{"member": "WCl(OiPr)5", "note": "It's within the check. ", "ωB97M-V": 329.6, "PBE0-D3(BJ)": 346.4, "r²SCAN-D4": 372.4, "ωB97M(2)": 346.6}, {"member": "WCl2(OiPr)4", "note": "It's within the check. ", "ωB97M-V": 313.4, "PBE0-D3(BJ)": 328.6, "r²SCAN-D4": 355.3, "ωB97M(2)": 334.7}, {"member": "WCl3(OiPr)3", "note": "It's within the check. Without the double hybrid the functionals' values of the reaction energy still span 46 kJ/mol, and no CCSD(T) decides between them.", "ωB97M-V": 279.5, "PBE0-D3(BJ)": 298.0, "r²SCAN-D4": 325.7, "ωB97M(2)": 305.5}, {"member": "WCl4(OiPr)2", "note": "It's within the check. Without the double hybrid the functionals' values of the reaction energy still span 53 kJ/mol, and no CCSD(T) decides between them.", "ωB97M-V": 234.9, "PBE0-D3(BJ)": 258.6, "r²SCAN-D4": 287.4, "ωB97M(2)": 260.9}, {"member": "WCl5(OiPr)", "note": "It's within the check.", "ωB97M-V": 199.9, "PBE0-D3(BJ)": 228.9, "r²SCAN-D4": 256.3, "ωB97M(2)": 225.3, "CCSD(T)": 216.9}, {"member": "WCl6", "note": "It's within the check. WCl5 has a degenerate ground state, whose spin–orbit lowering (about 13 kJ/mol to first order) is treated only roughly, and may be missed in part or wholly. Every method shares that error.", "ωB97M-V": 183.1, "PBE0-D3(BJ)": 213.6, "r²SCAN-D4": 241.0, "ωB97M(2)": 205.3, "CCSD(T)": 196.3}], "agreement": {"margin": 4.0, "all methods": {"on_each_member's_sign": {"agree": 6, "disagree": 0}, "on_each_pair's_order": {"agree": 15, "disagree": 0}}, "PBE0-D3(BJ) against ωB97M-V": {"on_each_member's_sign": {"agree": 6, "disagree": 0}, "on_each_pair's_order": {"agree": 15, "disagree": 0}, "mean_difference": 22.3, "mean_absolute_difference_as_percent_of_the_mean_size": 8.7, "mean_absolute_difference_in_changes_between_members_as_percent_of_their_mean_size": 10.6}, "r²SCAN-D4 against ωB97M-V": {"on_each_member's_sign": {"agree": 6, "disagree": 0}, "on_each_pair's_order": {"agree": 15, "disagree": 0}, "mean_difference": 49.6, "mean_absolute_difference_as_percent_of_the_mean_size": 19.3, "mean_absolute_difference_in_changes_between_members_as_percent_of_their_mean_size": 11.4}, "ωB97M(2) against ωB97M-V": {"on_each_member's_sign": {"agree": 6, "disagree": 0}, "on_each_pair's_order": {"agree": 15, "disagree": 0}, "mean_difference": 23.0, "mean_absolute_difference_as_percent_of_the_mean_size": 9.0, "mean_absolute_difference_in_changes_between_members_as_percent_of_their_mean_size": 5.6}, "CCSD(T) against ωB97M-V": {"on_each_member's_sign": {"agree": 2, "disagree": 0}, "on_each_pair's_order": {"agree": 1, "disagree": 0}, "mean_difference": 15.1, "mean_absolute_difference_as_percent_of_the_mean_size": 7.9, "mean_absolute_difference_in_changes_between_members_as_percent_of_their_mean_size": 22.6}}}, {"quantity": "the length of the bond that breaks, in Å", "methods_and_checks": ["Relaxed in PBE0-D3(BJ), in the DFT code. On 33 measured gas-phase bond lengths, PBE0-D3(BJ) is off by a mean of 0.009 Å (0.5%), and passes the marks that were set beforehand."], "members": [{"member": "WCl(OiPr)5", "PBE0-D3(BJ)": 2.466}, {"member": "WCl2(OiPr)4", "PBE0-D3(BJ)": 2.416}, {"member": "WCl3(OiPr)3", "PBE0-D3(BJ)": 2.39}, {"member": "WCl4(OiPr)2", "PBE0-D3(BJ)": 2.36}, {"member": "WCl5(OiPr)", "PBE0-D3(BJ)": 2.327}, {"member": "WCl6", "PBE0-D3(BJ)": 2.283}]}]}